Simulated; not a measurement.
{"formula": "TiTe2", "space_group": "P-3m1", "property": "a calculation that gave no result", "of": {"calculation": "a search for hops corrected by DFT", "settings": {"ion": "Te", "by": "interstitial", "directions": 1}}, "method": {"name": "a search for hops corrected by DFT, for the crystal as relaxed in r²SCAN+rVV10", "program": "UPET 0.3.1, and the DFT code"}, "caution": "The crystal's structure or ground state is in some doubt; see the notes after the results.", "structure": {"cell": {"a": 3.78, "c": 6.622}, "sites": [["Ti", "1a", 0, 0, 0], ["Te", "2d", "1/3", "2/3", 0.2565]], "relaxed_in": "r²SCAN+rVV10", "starting_structure": "a measured one from the Crystallography Open Database"}, "ground_state": {"method": "r²SCAN+rVV10", "program": "dft", "energy_above_hull_meV_per_atom": 0, "magnetic_order": "none"}, "notes_on_the_results": {"notes": ["No barrier is given for interstitial Te, since one candidate hop's saddle wasn't reached or wasn't sought, and the learned potential's rough energy halfway along it leaves open that this hop gives a lower path. The search ran in the learned potential PET-MAD, in a supercell of 54 atoms that repeats every 11.3 Å, with the crystal's lattice held. The interstitial is neutral, since the crystal is a metal. As the potential relaxes it, without DFT, the interstitial can rest in several forms. Form A is at (0.00, 0.00, 0.40), with 1 Ti at 2.72 Å and 6 Te at 2.82 to 3.26 Å. Form B, which is 0.38 eV higher, is a pair of Te atoms 2.69 Å apart that share one Te site. Form C, which is 0.50 eV higher, is at (0.38, 0.19, 0.28), with 3 Ti at 2.70 to 3.06 Å and 2 Te at 2.78 Å. In r²SCAN+rVV10, with the potential's correction for the cell's size, form A is the lowest, and form B is 0.49 eV higher. Energies are counted from the interstitial's lowest form, and the potential's values, with the same correction for the cell's size, are in brackets. Those values, all of the potential's other figures below and the lengths of the hops come from structures that the potential relaxed and DFT didn't. The interstitial's hop calculated in r²SCAN+rVV10 is one from form A to form B, in which 2 atoms move together, by 1.38 and 1.27 Å, with its saddle at 0.57 eV (0.45). The potential's own energies, on structures that it relaxed and DFT didn't, give 0.45 eV. Taken as they stand, DFT's give a path in the ab plane at 0.57 eV, which includes +0.01 eV for the cell's size, from structures that the potential relaxed and DFT didn't. That figure fails a check, so it may be far off, and doesn't count as a value. In the supercell the potential has 0.45 eV for the saddle that limits its own easiest path, and on the same structures, with no atom moved, a second potential, PET-OMat, has 0.53 eV.", "The remaining notes are on the crystal's structure and ground state.", "Only estimates put some other structures of this formula higher, so one may still be lower. They rest on stored DFT results in the DFT code's r²SCAN, shifted by a fit to the scale of the DFT code's r²SCAN+rVV10. Only the shift depends on structures that a learned potential relaxed."]}, "run_times": {"this_calculation": ["The learned potential PET-MAD, relaxations and nudged elastic bands for an interstitial's hops, then single points of the smaller cell in PET-OMat (55 atoms, at least 5 paths, minima and saddles relaxed again with 325 atoms): 5.8 min on 16 vCPUs (AMD EPYC).", "The learned potential PET-MAD, finite-difference Hessian to precondition DFT's steps, 3 runs (55 atoms): 38 to 40 s each on 4 vCPUs (AMD EPYC), summing to 1.9 min.", "r²SCAN+rVV10 single point, 6 runs (55 atoms, 4×4×4 k-mesh): 65 s to 3.0 min each on 16 vCPUs (AMD EPYC), summing to 13 min.", "Together these used 5.2 vCPU-hours."]}}